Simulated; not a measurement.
{"formula": "MgZnS2", "space_group": "Pna2_1", "property": "band gap", "method": {"name": "HSE06, without phonons or spin–orbit coupling, but for the values that name the coupling", "program": "dft"}, "structure": {"cell": {"a": 6.774, "b": 7.842, "c": 6.363}, "sites": [["Mg", "4a", 0.0871, 0.1236, 0], ["Zn", "4a", 0.0802, 0.6258, 0.0021], ["S", "4a", 0.0743, 0.6183, 0.3703], ["S", "4a", 0.091, 0.1321, 0.3857]], "relaxed_in": "r²SCAN", "starting_structure": "a calculated one from the Alexandria database"}, "values": {"band_gap_eV": 4.03, "gap_type": "direct", "valence_top_at": "Γ", "conduction_bottom_at": "Γ", "least_direct_gap_eV": 4.03, "band_gap_with_spin_orbit_eV": 4.01}, "ground_state": {"method": "r²SCAN", "program": "dft", "energy_above_hull_meV_per_atom": 23, "band_gap_eV": 3.49, "magnetic_order": "none"}, "notes_on_the_results": {"notes": ["The gap with spin–orbit coupling is HSE06's, less the 0.02 eV that the coupling takes from the gap in r²SCAN on this structure."], "on_the_method": {"known_error": "In our tests on crystals other than halides to which it gave 4 to 6 eV, HSE06 missed 14 measured band gaps by 0.4 eV on average, nearly always too narrow, and 28 edges of absorption by as much, either way."}}, "run_times": {"this_property": ["HSE06 single point with band energies (16 atoms, 3×3×3 k-mesh, bands at 3 k-points): 26 s on 16 vCPUs (AMD EPYC).", "r²SCAN+SOC single point with band energies (16 atoms, 36 k-points, with a search for the band edges over many further k-points): 67 s on 16 vCPUs (AMD EPYC).", "Together these used 25 vCPU-minutes.", "Of these, the runs added for a study of the band edges with spin–orbit coupling (methods run: r²SCAN+SOC) used 18 vCPU-minutes.", "A calculation may also rest on runs that weren't added for it."]}}